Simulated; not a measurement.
{"formula": "BaSrInSbO6", "space_group": "F-43m", "property": "lattice thermal conductivity", "of": {"temperature_K": 300}, "method": {"name": "harmonic phonons by finite displacements in r²SCAN", "program": "Our DFT code for the forces and phonopy 4.13 for the interpolation, with our own scripts for the force constants and sums", "known_error": "In our tests of r²SCAN, 11 of 136 crystals with a measured structure had an imaginary mode, and in 7 crystals whose lowest mode was at 20i to 73i cm⁻¹, VASP's lay within 9 cm⁻¹ of it."}, "notes": ["The values leave out spin–orbit coupling.", "The remaining notes are on the crystal's structure and ground state.", "The gap of an oxide of Zn, Cd, In or tetravalent Sn in r²SCAN is often half the real one."], "caution": "Some of these results are doubtful; see the notes after them.", "values": {"conductivity_W_per_m_K": null}, "structure": {"cell": {"a": 8.221}, "sites": [["Ba", "4a", 0, 0, 0], ["Sr", "4b", 0.5, 0.5, 0.5], ["In", "4c", 0.25, 0.25, 0.25], ["Sb", "4d", 0.75, 0.75, 0.75], ["O", "24g", 0.5095, 0.25, 0.25]], "relaxed_in": "r²SCAN", "starting_structure": "a calculated one from the Materials Project"}, "ground_state": {"method": "r²SCAN", "program": "our DFT code", "energy_above_hull_meV_per_atom": 24, "magnetic_order": "none"}, "notes_on_the_results": {"notes": ["No conductivity was calculated, since the Boltzmann equation needs every phonon to be real.", "There are imaginary modes at 3 of the 3 wavevectors that were calculated. The lowest calculated mode is 126i cm⁻¹ at Γ. It has 100% of its kinetic energy on O. O moves furthest. So the crystal would distort at 0 K, unless zero-point motion prevents it. Heat can make such a structure stable, which harmonic phonons can't show."]}, "run_times": {"this_property": ["Our DFT code, r²SCAN single point, 7 runs (10 atoms, 6×6×6 k-mesh): 10 to 29 s each on 4 vCPUs (AMD EPYC), summing to 2.8 min.", "Our DFT code, r²SCAN single point, 13 runs (20 atoms, 108 k-points): 12 to 21 s each on 16 vCPUs (AMD EPYC), summing to 3.3 min.", "Our DFT code, r²SCAN DFPT permittivity and Born charges with their ground state (10 atoms, 5×5×5 k-mesh, further k-points of its own for the field's response): 20 s on 4 vCPUs (AMD EPYC).", "phonopy, phonon spectrum and thermal properties from given force constants (10 atoms): 2 s on 4 vCPUs (Intel Xeon).", "phonopy, phonon density of states from given force constants (10 atoms): 1 s on 4 vCPUs (Intel Xeon).", "Together these used 65 vCPU-minutes."]}}